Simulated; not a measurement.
{"formula": "YRuAl", "space_group": "Pnma", "property": "Bader charges", "method": {"name": "r²SCAN, with Bader's analysis of the density", "program": "our DFT code", "known_error": "In our tests on over 100 crystals, our DFT code's and VASP's mean charges of an element differed by 0.01 e in the median, and by about 0.3 e at most, in perchlorates, where our DFT code's match a calculation with all the electrons."}, "notes": ["Sites are numbered by element in the order of the structure's list, and are given only where an element's atoms differ by 0.05 e or more.", "A Bader charge is not an oxidation state: in a salt it's usually smaller, and in an alloy it also counts how the atoms share the space.", "Our own script averages the atoms' charges, and gives any maximum of the density on a bond between two like atoms of a non-metal or metalloid to those atoms.", "Electrons between the atoms, as in an electride, count as an atom's unless the density has a maximum there."], "caution": "The crystal's structure or ground state is in some doubt; see the notes after the results.", "values": {"mean_charges_e": {"Y": 1.57, "Ru": -2.79, "Al": 1.21}, "charges_of_unlike_sites_e": {"Ru1": -3.08, "Ru2": -2.49, "Al1": 1.36, "Al2": 1.06}, "mean_basin_volumes_Å3": {"Y": 15.1, "Ru": 30.8, "Al": 10.7}}, "structure": {"cell": {"a": 6.948, "b": 4.086, "c": 15.929}, "sites": [["Y", "4c", 0.0329, 0.25, 0.2192], ["Y", "4c", 0.1572, 0.25, 0.4369], ["Ru", "4c", 0.2304, 0.25, 0.0634], ["Ru", "4c", 0.2588, 0.25, 0.8128], ["Al", "4c", -0.0003, 0.25, 0.9337], ["Al", "4c", 0.1402, 0.25, 0.6503]], "relaxed_in": "r²SCAN", "starting_structure": "a guess, made by putting other elements into another crystal's structure, and relaxing or resizing it with learned potentials"}, "ground_state": {"method": "r²SCAN", "program": "our DFT code", "energy_above_hull_meV_per_atom": 18, "magnetic_order": "none"}, "notes_on_the_results": {"notes": ["The remaining notes are on the crystal's structure and ground state.", "Another structure of this formula, one from OQMD in space group Pnma too but with its atoms arranged differently, lies 9 meV per atom below the crystal."]}, "run_times": {"this_property": ["Our DFT code, r²SCAN single point with Bader charges (24 atoms, 216 k-points): 49 s on 16 vCPUs (Intel Xeon)."]}}